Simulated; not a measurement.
{"material": "ReCoB", "space_group": "Pnma (62)", "method": "Plane-wave PAW DFT in our DFT code, on a perfect, fully ordered crystal, which may really be disordered, or stable only at another pressure or temperature. The main method, r²SCAN, relaxed it at 0 K within its space group, and searched its primitive cell for a lower electronic or magnetic state. Its Fermi surface is in r²SCAN, PBEsol, LAK (the meta-GGA of Lebeda, Aschebrock and Kümmel), HSE06 and r²SCAN with spin–orbit coupling, all from that structure and any moments, with no further search. Spin–orbit coupling is left out unless it's named. The interpolated bands were cut into sheets at a row of energies, for a thermal mean at 295 K, and Chambers's formula was summed over the electrons' semiclassical orbits on them, without magnetic breakdown. Except in any section on phonons, the scattering isn't calculated. Every state is assumed to have either the same mean free path λ or the same relaxation time, whose size then cancels from the weak-field Hall coefficient. In r²SCAN with spin–orbit coupling the sheets are the program's coarser ones, since the run with the usual ones failed. The Hall tensors for assumed scattering in r²SCAN with spin–orbit coupling, at 295 K, and any bands' parts of them, come instead from further runs, in which our own code summed the weak-field limit of Chambers's formula over the sheets' triangles, with no orbits. Those sheets were cut at the usual accuracy, though in r²SCAN with spin–orbit coupling without the program's optional refinement.", "definitions": "The Hall tensor R is that of E = (R B) × J, and is negative for electrons. Its mean is a third of its trace. The Hall density is 1/|eR|, from that mean, and counts the carriers only for a single round pocket. ρλ is the resistivity times an equal path, and its mean is that of the mean conductivity. The Hall mobility is the size of the mean R over the mean resistivity, so in an anisotropic metal it mixes directions. It's left out where the anisotropy is extreme, or puts it above the mobility for every choice of axes. The ballistic conductance is per area of the named plane. x lies along a, y in the plane of a and b, and z at right angles to both.", "tests": "Our tests, as shares of a Hall tensor's largest component (or of 0.5e-10 m³/C, if that is more), for assumed scattering: in the main method, finer meshes and sheets moved about 4,000 metals' tensors at 0 K by a median 0.3%, about one in 100 by over 10%, and the worst by 56%. Our own sum over the triangles stands in for the orbits where the usual sheets failed, where ρλ differs over tenfold between directions, or where the tensors at 0 and 295 K lie very far apart. In PBEsol, VASP with BoltzTraP2 repeated 131 cells of up to 8 atoms within a median 2.5% for equal paths and 5% for equal times, though a tenth were over about 20% off, and the worst 73%. The finer settings moved the mean transverse magnetoresistance at 100 T nm by a median 0.3% of itself and up to 20%, where it's over 0.001%. HSE06's k-mesh is twice as coarse as the others', and neither it nor the phonons' meshes were tested.", "lab_check": "Our Hall coefficients missed their lab check, which was fixed beforehand for equal paths. In 15 nonmagnetic compounds at room temperature, two of them silicides and none an aluminide, the main method's differed from the measured ones by a median 59%, with one sign wrong, and 5 of 14 elements' signs were wrong too. For equal times the compounds' differed by 57%, with no sign wrong. With the phonons' own scattering they differed by 39%, with no sign wrong, in the 14 that gave a value. Most of the measurements are of films or were read off figures, and three doubtful ones were left out. Other studies of three of our worst misses, which we looked for only afterwards, differ from those used by up to tenfold and lie nearer to ours, so these figures may overstate our errors up to twofold.", "series": ["Crystals in Pnma with 4 B, 4 Co and 4 X in the primitive cell: Hall coefficients"], "doubts": ["Some of these results are doubtful; see the notes after them."], "with_the_phonons'_scattering": "Its phonons weren't calculated, so its stability is unchecked too.", "Hall_coefficient_at_295_K_for_assumed_scattering_1e-10_m3_C": {"r²SCAN": {"equal_mean_free_paths": {"field along a": -1.26, "field along b": -5.24, "field along c": 0.567, "mean": -1.98}, "equal_relaxation_times": {"field along a": 0.126, "field along b": -3.36, "field along c": 1.85, "mean": -0.462}}, "PBEsol": {"equal_mean_free_paths": {"field along a": -1.2, "field along b": -5.21, "field along c": 0.047, "mean": -2.12}, "equal_relaxation_times": {"field along a": -0.5, "field along b": -4.17, "field along c": 1.12, "mean": -1.18}}, "LAK": {"equal_mean_free_paths": {"field along a": -1.4, "field along b": -4.99, "field along c": 1.26, "mean": -1.71}, "equal_relaxation_times": {"field along a": 0.388, "field along b": -2.49, "field along c": 2.82, "mean": 0.239}}, "HSE06": {"equal_mean_free_paths": {"field along a": -1.88, "field along b": -4.25, "field along c": 3.36, "mean": -0.92}, "equal_relaxation_times": {"field along a": -0.334, "field along b": -1.97, "field along c": 4.71, "mean": 0.803}}, "r²SCAN with spin–orbit coupling": {"equal_mean_free_paths": {"field along a": -0.801, "field along b": -5.73, "field along c": 0.987, "mean": -1.85}, "equal_relaxation_times": {"field along a": 0.206, "field along b": -4.75, "field along c": 2.6, "mean": -0.647}}}, "its_mean_for_equal_paths": {"sign": "All 5 methods with a value have it negative, though they share that assumption.", "range_across_methods_1e-10_m3_C": 1.2, "as_percent_of_their_mean_size": 70.0, "equal_times_give_the_opposite_sign_in": ["LAK", "HSE06"]}, "from_that_mean": {"r²SCAN": {"sign": "as of electrons", "Hall_density_1e22_per_cm3": 3.16, "Hall_density_per_atom": 0.309, "Hall_mobility_for_each_nm_of_path_cm2_V_s": 1.46}, "PBEsol": {"sign": "as of electrons", "Hall_density_1e22_per_cm3": 2.94, "Hall_density_per_atom": 0.287, "Hall_mobility_for_each_nm_of_path_cm2_V_s": 1.59}, "r²SCAN with spin–orbit coupling": {"sign": "as of electrons", "Hall_density_1e22_per_cm3": 3.38, "Hall_density_per_atom": 0.33, "Hall_mobility_for_each_nm_of_path_cm2_V_s": 1.17}}, "by_band_in_r²SCAN_for_equal_paths": {"about": "The bands near the Fermi level, upwards in energy, but for those with next to no part. Two that a screw axis sticks together on a face of the zone count as one.", "bands": [{"percent_of_the_conductivity": 50.0, "part_of_the_mean_Hall_coefficient_1e-10_m3_C": 2.94}, {"percent_of_the_conductivity": 50.0, "part_of_the_mean_Hall_coefficient_1e-10_m3_C": -4.91}]}, "magnetoresistance": {"about": "The rise of the resistivity in a field, in % and to no finer than 0.001, for equal paths. It depends only on the field times the path. A mean is over fields and currents along x, y and z. These values have no lab check.", "transverse_mean": {"r²SCAN": {"100 T nm": 1.6, "1000 T nm": 45.0}, "PBEsol": {"100 T nm": 1.8, "1000 T nm": 47.0}, "LAK": {"100 T nm": 1.4, "1000 T nm": 42.0}, "HSE06": {"100 T nm": 1.3, "1000 T nm": 39.0}, "r²SCAN with spin–orbit coupling": {"100 T nm": 2.0, "1000 T nm": 51.0}}, "longitudinal_mean": {"r²SCAN": {"100 T nm": 0.67, "1000 T nm": 11.0}, "PBEsol": {"100 T nm": 0.76, "1000 T nm": 12.0}, "LAK": {"100 T nm": 0.57, "1000 T nm": 9.9}, "HSE06": {"100 T nm": 0.53, "1000 T nm": 9.0}, "r²SCAN with spin–orbit coupling": {"100 T nm": 0.5, "1000 T nm": 8.8}}, "in_r²SCAN_at_100_T_nm": {"field along x": {"current along x": 0.8, "current along y": 1.2, "current along z": 2.1}, "field along y": {"current along x": 1.5, "current along y": 0.49, "current along z": 1.3}, "field along z": {"current along x": 2.1, "current along y": 1.3, "current along z": 0.73}}}, "Fermi_surface": {"r²SCAN": {"rho_lambda_1e-16_ohm_m2": {"along a": 23.5, "along b": 8.4, "along c": 16.6, "mean": 13.5}, "mean_speed_1e5_m_s": 2.43, "ballistic_conductance_1e15_S_m2": {"(001)": 0.497, "(100)": 0.393, "(010)": 0.755, "(110)": 0.683, "(101)": 0.442, "(011)": 0.705, "(111)": 0.651}}, "PBEsol": {"rho_lambda_1e-16_ohm_m2": {"along a": 22.0, "along b": 8.27, "along c": 17.0, "mean": 13.3}, "mean_speed_1e5_m_s": 2.33, "ballistic_conductance_1e15_S_m2": {"(001)": 0.495, "(100)": 0.409, "(010)": 0.766, "(110)": 0.695, "(101)": 0.448, "(011)": 0.714, "(111)": 0.662}}, "LAK": {"rho_lambda_1e-16_ohm_m2": {"along a": 25.5, "along b": 8.58, "along c": 16.2, "mean": 13.8}, "mean_speed_1e5_m_s": 2.47, "ballistic_conductance_1e15_S_m2": {"(001)": 0.5, "(100)": 0.375, "(010)": 0.74, "(110)": 0.667, "(101)": 0.434, "(011)": 0.692, "(111)": 0.638}}, "HSE06": {"rho_lambda_1e-16_ohm_m2": {"along a": 26.9, "along b": 9.9, "along c": 16.5, "mean": 15.1}, "mean_speed_1e5_m_s": 3.35, "ballistic_conductance_1e15_S_m2": {"(001)": 0.473, "(100)": 0.353, "(010)": 0.655, "(110)": 0.592, "(101)": 0.413, "(011)": 0.617, "(111)": 0.57}}, "r²SCAN with spin–orbit coupling": {"rho_lambda_1e-16_ohm_m2": {"along a": 28.6, "along b": 9.54, "along c": 20.2, "mean": 15.8}, "mean_speed_1e5_m_s": 2.04, "ballistic_conductance_1e15_S_m2": {"(001)": 0.413, "(100)": 0.325, "(010)": 0.655, "(110)": 0.592, "(101)": 0.364, "(011)": 0.609, "(111)": 0.563}}}, "at_0_K": {"Hall_coefficient_1e-10_m3_C": {"r²SCAN": {"equal_mean_free_paths": {"field along a": -1.09, "field along b": -5.39, "field along c": -0.393, "mean": -2.29}, "equal_relaxation_times": {"field along a": 0.393, "field along b": -3.51, "field along c": 1.31, "mean": -0.603}}}, "largest_change_of_a_component_with_finer_meshes_and_sheets_in_r²SCAN": {"equal_mean_free_paths": {"1e-10_m3_C": 0.009, "percent_of_the_largest_component": 0.2}, "equal_relaxation_times": {"1e-10_m3_C": 0.01, "percent_of_the_largest_component": 0.3}}}, "copper_calculated_likewise": {"Hall_coefficient_at_295_K_1e-10_m3_C": {"with_the_phonons'_scattering": {"r²SCAN": -0.399, "PBEsol": -0.389, "RPBE": -0.477}, "equal_mean_free_paths": {"r²SCAN": -0.357, "PBEsol": -0.358, "LAK": -0.35, "HSE06": -0.375}, "equal_relaxation_times": {"r²SCAN": -0.452, "PBEsol": -0.453, "LAK": -0.444, "HSE06": -0.472}}, "transverse_magnetoresistance_at_100_T_nm_percent": {"r²SCAN": 0.027, "PBEsol": 0.027, "LAK": 0.027, "HSE06": 0.028}}, "structure_in_r²SCAN": {"conventional_cell": {"lengths_A": [5.5994, 3.2407, 6.4661], "angles_deg": [90.0, 90.0, 90.0]}, "primitive_vectors_A": [[5.5994, 0.0, 0.0], [0.0, 3.2407, 0.0], [0.0, 0.0, 6.4661]], "fractional_sites": [["Re", 0.0287, 0.25, 0.1715], ["Re", 0.4713, 0.75, 0.6715], ["Re", 0.9713, 0.75, 0.8285], ["Re", 0.5287, 0.25, 0.3285], ["Co", 0.1454, 0.25, 0.5552], ["Co", 0.3546, 0.75, 0.0552], ["Co", 0.8546, 0.75, 0.4448], ["Co", 0.6454, 0.25, 0.9448], ["B", 0.27, 0.25, 0.8749], ["B", 0.23, 0.75, 0.3749], ["B", 0.73, 0.75, 0.1251], ["B", 0.77, 0.25, 0.6251]]}, "notes_on_the_results": {"doubts": ["In HSE06 the program warned of a possible lower state, with a gap or unpaired spins, though true metals can get that warning too. None was searched for.", "For a field along at least one axis, the Hall coefficient's sign depends on the scattering.", "In r²SCAN its ρλ differs 2.8-fold between directions, so a polycrystal's Hall coefficient can lie far from this mean."]}, "run_times": ["r²SCAN relaxation of the crystal, with a search for lower electronic states, in our DFT code (12 atoms): 301 s on 32 vCPUs (AMD EPYC 9755).", "r²SCAN Fermi sheets at 295 K, with their orbits in a magnetic field, in our DFT code (12 atoms): 293 s on 16 vCPUs (AMD EPYC).", "r²SCAN Fermi sheets at 0 K, with their orbits in a magnetic field, in our DFT code, 2 runs (12 atoms): 29 to 78 s each on 16 vCPUs (AMD EPYC, Intel Xeon).", "PBEsol Fermi sheets at 295 K, with their orbits in a magnetic field, in our DFT code (12 atoms): 247 s on 16 vCPUs (Intel Xeon).", "LAK Fermi sheets at 295 K, with their orbits in a magnetic field, in our DFT code (12 atoms): 214 s on 16 vCPUs (AMD EPYC).", "HSE06 Fermi sheets at 295 K, with their orbits in a magnetic field, in our DFT code (12 atoms): 122 s on 16 vCPUs (AMD EPYC).", "r²SCAN with spin–orbit coupling Fermi sheets at 295 K, with their orbits in a magnetic field, in our DFT code, in which at least one calculation stopped for want of memory: 389 s on 16 vCPUs (Intel Xeon).", "r²SCAN with spin–orbit coupling Fermi sheets at 295 K, with their orbits in a magnetic field, in our DFT code (12 atoms): 160 s on 16 vCPUs (Intel Xeon).", "r²SCAN with spin–orbit coupling Fermi sheets at 295 K, for the sum over their triangles, in our DFT code (12 atoms): 181 s on 16 vCPUs (Intel Xeon)."]}